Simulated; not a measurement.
{"material": "amorphous SiO₂/largely crystalline HfO₂ with an oxide layer of 75% Al and 25% W", "family": "dipole layers between amorphous silica and largely crystalline hafnia", "design": {"dopant": "W", "codopant": "Al", "share": 75}, "added_cations_1e14_per_cm2": {"Al": 5.44, "W": 1.81}, "method": "Learned potentials made this structure. NEP89 quenched the two films, and PET-MAD relaxed them, and then, with every mass set to 25 u, melted the middle of the stack at 5000 K, held it at 3200 K for 4.5 ps, cooled it to 1400 K in 9 ps and then to 100 K, and relaxed it. r²SCAN at 500 eV (PAW, Γ point, dipole correction) then relaxed it for up to 12 steps, towards 0.12 eV/Å. Atoms tagged 0 stayed where the potentials put them, and those tagged 2 moved as one body. The undoped stacks' and crystalline oxides' values were calculated beforehand in the DFT code, with the same PAW files. A threshold shift is the vacuum step of a blank, which is the same stack with a layer of HfO₂, less this stack's.", "check_against_measurements": "This method missed its check: for six elements, differences between mean shifts were 0.32 V off, where 0.25 was allowed and predicting no change gives 0.44. That supports a large change's direction, and not its size. The other quantities are unchecked. Measured with Al alone, in other stacks: +40 mV for each 10¹⁴/cm² (Suarez-Segovia et al., IEEE Electron Device Letters), and +0.12 V for 0.56 nm of its oxide (Zheng et al., IEEE Transactions on Electron Devices, 2022). No measured shift was compared for W.", "limits": "There is no silicon channel, gate metal or fixed charge, and the layer was put at the interface by hand. The potentials have no explicit long-range electrostatics. PET-MAD's energies favour large dipoles more than r²SCAN's do, so it probably exaggerates differences between layers. The slab's free faces can set its gap. The melt's height is fixed by an assumed volume for each oxide, which the added thickness mostly repeats.", "note": "This is one small glass. Its step scatters from glass to glass by 0.6 to 1.2 V, depending on the layer, so only the mean of many is a prediction. A state's shares are as the DFT code divides it among the atoms, and another division would give other shares.", "zero_of_the_shifts": "The blank only adds HfO₂ to HfO₂, which should shift nothing, yet its vacuum step lies 0.26 ± 0.05 V from that of the stack with no layer, for an unknown cause. So the zero of these shifts is unsure by about that much, and those from the blank were mostly more negative than the measured ones.", "threshold_shift_of_all_cells_V": {"mean": 0.065, "standard_error": 0.077, "cells": 125, "mean_from_the_stack_with_no_layer": 0.329}, "r2SCAN": {"vacuum_step_hafnia_less_silica_eV": -2.151, "slab_gap_eV": 2.511, "highest_filled_state_shares": {"Si": 0.03, "O": 0.94, "Hf": 0.0, "Al": 0.02, "W": 0.01}, "lowest_empty_state_shares": {"Si": 0.0, "O": 0.39, "Hf": 0.05, "Al": 0.01, "W": 0.55}, "threshold_shift_V": 0.911, "largest_force_left_eV_per_angstrom": 1.054, "dopants": {"Al": {"effective_coordination_number": 4.12, "oxygen_bond_angstrom": 1.798, "share_of_its_oxygens_on_Si": 0.3, "share_of_its_oxygens_on_Hf": 0.55}, "W": {"effective_coordination_number": 4.81, "oxygen_bond_angstrom": 1.857, "share_of_its_oxygens_on_Si": 0.11, "share_of_its_oxygens_on_Hf": 0.44}}, "Si_O_Si_bridges": 43, "oxygens_on_one_Si": 10, "O_O_bonds": 0}, "structure_from_the_learned_potentials": {"cell_angstrom": [10.5, 10.5, 29.0], "elements": "Si Si O O O O Si Si O Si Si Si O O Si O O O O O Si Si Si O Si Si O O Si Si O Si O O O O O Si Si O O O O O O O O O O O Si O Si O O O Si O O O Si O O O O O O O O Si Si O O O O O Hf Hf Hf O O O Hf O O O O O Hf O Hf O Hf O O O O Hf O O Hf O Hf Hf Hf O O Hf Hf O Hf O O O O O Hf O O O O O Hf Hf Hf O Hf O Hf O O O O O O Hf O O O O O Hf O Hf O O Al W Al W O O Al O Al Al O O O O O O O O O Al O", "tags": "11101110100010000010101010011111000100001110011001001010010111100110010111211111121212222121212112221222111211222212111221212112221111222222112111111111111111111111111", "positions_angstrom": [[4.091, 8.702, 12.478], [8.2, 0.981, 9.291], [2.087, 5.788, 9.718], [2.651, 1.291, 7.308], [3.918, 10.142, 13.192], [5.61, 8.254, 12.233], [3.717, 6.366, 14.551], [8.625, 1.405, 6.199], [6.599, 4.533, 14.35], [2.862, 2.906, 7.239], [1.826, 6.92, 8.592], [10.411, 3.842, 6.149], [3.678, 4.99, 13.773], [6.499, 3.457, 7.472], [7.624, 4.631, 7.516], [4.256, 3.054, 6.317], [7.015, 5.874, 6.692], [8.949, 10.359, 5.776], [8.27, 7.689, 12.691], [7.37, 8.236, 5.65], [0.145, 0.282, 11.149], [3.783, 0.12, 7.346], [2.501, 4.247, 10.029], [3.461, 9.398, 6.315], [7.16, 8.493, 11.893], [7.291, 8.768, 8.857], [8.755, 1.414, 7.842], [6.806, 2.985, 16.616], [0.103, 3.295, 11.635], [7.876, 3.918, 10.401], [10.489, 1.714, 11.899], [3.701, 3.648, 12.868], [2.096, 7.242, 5.445], [6.136, 8.044, 7.967], [7.091, 1.838, 5.713], [1.657, 7.31, 17.993], [9.135, 4.276, 7.062], [0.604, 6.722, 5.933], [6.324, 7.329, 6.503], [3.176, 3.6, 8.697], [1.855, 10.199, 15.822], [8.947, 10.423, 14.617], [7.655, 2.343, 9.988], [7.843, 4.937, 9.08], [9.776, 2.42, 5.567], [7.379, 8.149, 10.322], [1.554, 8.381, 9.225], [1.421, 3.504, 6.732], [3.222, 7.095, 7.768], [9.334, 4.068, 11.062], [3.409, 7.758, 6.29], [8.639, 8.682, 7.898], [6.619, 3.508, 13.102], [4.869, 7.239, 5.781], [3.318, 8.718, 11.079], [10.0, 7.893, 5.668], [8.78, 8.806, 6.249], [1.609, 0.173, 10.401], [7.026, 10.352, 9.104], [6.866, 4.237, 11.641], [1.212, 3.188, 14.323], [5.096, 2.882, 12.992], [1.187, 3.435, 10.442], [5.224, 0.85, 7.121], [3.758, 9.966, 8.807], [0.478, 3.958, 13.087], [3.46, 4.107, 11.332], [0.204, 5.249, 5.312], [0.657, 6.54, 7.55], [2.574, 9.482, 9.865], [5.748, 2.313, 6.6], [9.436, 0.278, 10.06], [0.429, 1.687, 17.568], [6.234, 2.502, 19.986], [7.961, 2.545, 23.682], [3.974, 1.866, 16.15], [7.557, 2.442, 18.533], [4.669, 4.612, 19.429], [4.987, 7.758, 19.648], [2.819, 0.773, 18.359], [3.85, 9.312, 19.215], [2.711, 6.049, 23.676], [7.711, 9.353, 18.592], [10.402, 2.547, 23.625], [3.717, 6.28, 19.72], [7.963, 6.043, 23.678], [2.704, 9.548, 23.68], [10.356, 7.8, 21.669], [9.107, 7.796, 23.255], [10.302, 6.302, 16.506], [6.52, 9.544, 22.155], [1.129, 2.578, 19.912], [9.108, 0.794, 23.257], [0.501, 6.009, 20.056], [7.633, 4.291, 21.866], [6.283, 9.564, 20.025], [0.361, 9.681, 17.818], [3.854, 0.796, 23.255], [5.106, 0.794, 21.671], [7.636, 0.792, 21.869], [10.108, 4.148, 19.646], [5.107, 7.794, 21.668], [3.854, 7.797, 23.252], [3.857, 4.296, 23.257], [2.353, 9.366, 17.762], [1.201, 9.509, 20.04], [9.843, 7.876, 14.543], [1.271, 6.049, 22.149], [4.62, 0.835, 19.512], [6.335, 6.063, 20.003], [6.521, 6.043, 22.154], [7.634, 7.796, 21.867], [5.106, 4.295, 21.672], [10.358, 0.796, 21.67], [7.058, 8.047, 15.247], [10.403, 6.048, 23.622], [10.466, 7.874, 19.522], [0.617, 4.284, 17.956], [5.825, 4.981, 17.822], [2.384, 7.8, 21.861], [2.386, 0.799, 21.864], [8.563, 7.306, 18.909], [6.52, 2.542, 22.155], [3.711, 0.189, 15.049], [1.268, 9.549, 22.15], [5.934, 0.855, 17.977], [10.356, 0.68, 19.381], [10.398, 9.549, 23.625], [1.271, 2.548, 22.152], [2.709, 2.548, 23.681], [5.001, 6.405, 15.577], [9.138, 9.563, 19.91], [6.159, 7.903, 17.891], [1.471, 4.177, 15.595], [5.145, 9.544, 23.623], [9.108, 4.293, 23.253], [5.151, 2.544, 23.629], [5.153, 6.048, 23.628], [7.956, 9.545, 23.688], [2.385, 4.298, 21.866], [8.545, 0.658, 17.953], [10.415, 0.41, 16.052], [10.357, 4.294, 21.667], [2.166, 2.741, 18.056], [7.549, 10.009, 12.492], [0.452, 1.89, 14.882], [6.424, 4.745, 16.064], [8.692, 7.408, 15.803], [5.543, 7.968, 16.212], [1.482, 5.686, 16.907], [9.121, 2.306, 19.802], [2.984, 4.691, 17.758], [5.709, 1.642, 16.361], [3.543, 7.607, 13.552], [9.219, 9.097, 13.266], [7.376, 5.95, 18.469], [5.99, 0.521, 15.033], [4.17, 9.12, 16.286], [8.858, 8.783, 16.877], [2.613, 2.657, 13.604], [2.452, 6.532, 15.58], [7.745, 5.899, 16.56], [3.797, 2.757, 19.37], [10.495, 9.624, 12.238], [8.299, 4.425, 18.77], [7.415, 0.621, 13.893], [7.583, 2.255, 13.379]]}, "structure_after_r2SCAN": {"cell_angstrom": [10.5, 10.5, 29.0], "elements": "Si Si O O O O Si Si O Si Si Si O O Si O O O O O Si Si Si O Si Si O O Si Si O Si O O O O O Si Si O O O O O O O O O O O Si O Si O O O Si O O O Si O O O O O O O O Si Si O O O O O Hf Hf Hf O O O Hf O O O O O Hf O Hf O Hf O O O O Hf O O Hf O Hf Hf Hf O O Hf Hf O Hf O O O O O Hf O O O O O Hf Hf Hf O Hf O Hf O O O O O O Hf O O O O O Hf O Hf O O Al W Al W O O Al O Al Al O O O O O O O O O Al O", "tags": "11101110100010000010101010011111000100001110011001001010010111100110010111211111121212222121212112221222111211222212111221212112221111222222112111111111111111111111111", "positions_angstrom": [[4.143, 8.633, 12.33], [8.219, 0.969, 9.288], [2.103, 5.799, 9.727], [2.651, 1.291, 7.308], [4.024, 10.097, 12.998], [5.673, 8.151, 12.234], [3.796, 6.363, 14.326], [8.625, 1.405, 6.199], [6.649, 4.582, 14.189], [2.862, 2.906, 7.239], [1.826, 6.92, 8.592], [10.411, 3.842, 6.149], [3.798, 4.905, 13.687], [6.499, 3.457, 7.472], [7.624, 4.631, 7.516], [4.256, 3.054, 6.317], [7.015, 5.874, 6.692], [8.949, 10.359, 5.776], [8.353, 7.71, 12.625], [7.37, 8.236, 5.65], [0.193, 0.3, 11.105], [3.783, 0.12, 7.346], [2.48, 4.247, 10.008], [3.461, 9.398, 6.315], [7.202, 8.476, 11.847], [7.291, 8.768, 8.857], [8.755, 1.414, 7.842], [7.07, 3.037, 16.389], [0.146, 3.314, 11.639], [7.914, 3.917, 10.386], [10.551, 1.727, 11.872], [3.77, 3.558, 12.805], [2.096, 7.242, 5.445], [6.136, 8.044, 7.967], [7.091, 1.838, 5.713], [2.126, 7.484, 17.789], [9.135, 4.276, 7.062], [0.604, 6.722, 5.933], [6.324, 7.329, 6.503], [3.176, 3.6, 8.697], [2.052, 10.462, 15.562], [9.018, 10.452, 14.412], [7.713, 2.34, 9.992], [7.843, 4.937, 9.08], [9.776, 2.42, 5.567], [7.403, 8.103, 10.288], [1.518, 8.389, 9.198], [1.421, 3.504, 6.732], [3.222, 7.095, 7.768], [9.319, 4.076, 11.175], [3.409, 7.758, 6.29], [8.639, 8.682, 7.898], [6.666, 3.517, 12.98], [4.869, 7.239, 5.781], [3.379, 8.654, 10.944], [10.0, 7.893, 5.668], [8.78, 8.806, 6.249], [1.657, 0.192, 10.365], [7.026, 10.352, 9.104], [6.811, 4.262, 11.53], [1.357, 3.135, 14.301], [5.172, 2.803, 12.928], [1.131, 3.475, 10.369], [5.224, 0.85, 7.121], [3.758, 9.966, 8.807], [0.727, 3.971, 13.041], [3.432, 3.995, 11.3], [0.204, 5.249, 5.312], [0.657, 6.54, 7.55], [2.566, 9.466, 9.82], [5.748, 2.313, 6.6], [9.466, 0.276, 10.043], [0.733, 1.782, 17.353], [6.498, 2.664, 19.724], [8.263, 2.688, 23.418], [4.17, 2.1, 16.066], [7.861, 2.572, 18.289], [4.97, 4.706, 19.228], [5.267, 7.9, 19.379], [3.042, 0.9, 18.15], [4.12, 9.454, 18.955], [3.013, 6.192, 23.412], [7.926, 9.569, 18.241], [10.705, 2.691, 23.361], [4.052, 6.376, 19.575], [8.265, 6.186, 23.413], [3.006, 9.692, 23.416], [10.658, 7.943, 21.404], [9.41, 7.94, 22.991], [10.564, 6.458, 16.542], [6.823, 9.688, 21.891], [1.412, 2.677, 19.705], [9.41, 0.937, 22.993], [0.729, 6.17, 19.723], [7.936, 4.434, 21.601], [6.577, 9.673, 19.777], [0.702, 9.737, 17.604], [4.157, 0.939, 22.991], [5.409, 0.938, 21.406], [7.938, 0.935, 21.605], [10.429, 4.21, 19.405], [5.409, 7.937, 21.404], [4.157, 7.94, 22.988], [4.159, 4.44, 22.993], [2.716, 9.552, 17.404], [1.454, 9.639, 19.839], [9.998, 7.801, 14.412], [1.573, 6.192, 21.885], [4.857, 0.972, 19.271], [6.675, 6.223, 19.736], [6.823, 6.186, 21.89], [7.937, 7.939, 21.603], [5.409, 4.438, 21.408], [10.66, 0.939, 21.405], [7.335, 8.105, 15.172], [10.706, 6.192, 23.358], [10.715, 8.076, 19.214], [0.948, 4.354, 17.746], [6.09, 5.073, 17.592], [2.687, 7.943, 21.597], [2.688, 0.942, 21.6], [8.788, 7.471, 18.415], [6.822, 2.685, 21.891], [3.802, 0.51, 14.683], [1.57, 9.692, 21.886], [6.209, 0.912, 17.758], [10.778, 0.826, 19.155], [10.701, 9.692, 23.36], [1.574, 2.691, 21.888], [3.012, 2.692, 23.417], [5.062, 6.632, 15.301], [9.389, 9.716, 19.55], [6.321, 8.129, 17.596], [1.894, 3.91, 15.643], [5.448, 9.688, 23.358], [9.41, 4.436, 22.988], [5.454, 2.688, 23.365], [5.456, 6.192, 23.364], [8.258, 9.688, 23.424], [2.688, 4.441, 21.601], [8.827, 0.842, 17.516], [10.473, 0.454, 15.936], [10.66, 4.437, 21.403], [2.503, 2.841, 17.506], [7.537, 10.025, 12.334], [0.376, 1.938, 14.716], [6.707, 4.753, 15.886], [8.974, 7.491, 15.784], [5.705, 8.153, 15.906], [1.812, 5.858, 16.896], [9.404, 2.368, 19.532], [3.29, 4.964, 17.588], [5.906, 1.738, 16.177], [3.463, 7.518, 13.287], [9.301, 9.089, 13.178], [7.665, 6.016, 18.203], [6.074, 0.673, 14.798], [4.333, 9.351, 15.961], [9.194, 9.075, 16.59], [2.756, 2.456, 13.58], [2.47, 6.47, 15.302], [8.016, 5.9, 16.333], [4.074, 2.897, 18.978], [10.58, 9.616, 12.166], [8.607, 4.519, 18.535], [7.53, 0.676, 13.681], [7.703, 2.324, 13.208]]}, "run_times": ["melt and quench of 2 cells with the learned potential PET-MAD, 64 runs (167 atoms): 2,477 to 5,431 s each on 4 vCPUs (AMD EPYC, Intel Xeon).", "r²SCAN relaxation, 128 runs (167 atoms): 90 to 1,024 s each on 16 vCPUs (AMD EPYC, Intel Xeon).", "HSE06 single point, 4 runs (167 atoms): 403 to 511 s each on 16 vCPUs (AMD EPYC)."]}